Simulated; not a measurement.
{"formula": "BaGa3Sn", "space_group": "I4mm", "property": "electric field gradients and quadrupole couplings", "method": {"name": "r²SCAN", "program": "dft", "known_error": "In our tests on 74 crystals, 83 quadrupole couplings of various elements lay typically 10% from the measured ones, and within 25% four times in five, though small ones can be far off."}, "notes": ["The gradients are for atoms at rest. Vzz is the tensor's principal value of largest size. A coupling is the size of eQVzz/h, for the isotope's tabulated quadrupole moment Q (Stone, IAEA, INDC(NDS)-0833, 2021). A site's number counts its element's sites in the structure's order.", "Spin–orbit coupling is left out, which can move the gradients at and beside Sn. In our tests it moved some heavy elements' by next to nothing, and Bi's in Bi₂Se₃ by over half.", "The remaining notes are on the crystal's structure and ground state.", "r²SCAN puts grey tin, the reference for Sn, about 0.1 eV per atom too far below white tin, the metal (against the real difference in Mehl et al., arXiv:2010.07168). So a metal's formation energy can be about 0.1 eV too high for each Sn atom, as our fit to measured intermetallics also finds, with a wide scatter. That changes its energy above the hull only where elemental Sn is a competing phase."], "caution": "Some of these results are doubtful; see the notes after them.", "structure": {"cell": {"a": 4.837, "c": 10.661}, "sites": [["Ba", "2a", 0, 0, 0], ["Ga", "2a", 0, 0, 0.3638], ["Ga", "4b", 0, 0.5, 0.2594], ["Sn", "2a", 0, 0, 0.6224]], "relaxed_in": "r²SCAN", "starting_structure": "a calculated one from the Materials Project"}, "values": {"sites": {"Ba": {"Vzz_1e21_V_per_m2": 2.02, "asymmetry": 0.0, "isotope": "137Ba", "quadrupole_coupling_size_MHz": 11.5, "highest_NQR_line_MHz": 5.76}, "Ga1": {"Vzz_1e21_V_per_m2": 2.05, "asymmetry": 0.0, "Vzz_axis": "along c (towards a neighbouring Sn)", "isotope": "69Ga", "quadrupole_coupling_size_MHz": 8.49, "highest_NQR_line_MHz": 4.24}, "Ga2": {"Vzz_1e21_V_per_m2": 4.03, "asymmetry": 0.95, "Vzz_axis": "at right angles to c", "isotope": "69Ga", "quadrupole_coupling_size_MHz": 16.7, "highest_NQR_line_MHz": 9.52}, "Sn": {"Vzz_1e21_V_per_m2": -0.47, "asymmetry": 0.0}}}, "ground_state": {"method": "r²SCAN", "program": "dft", "energy_above_hull_meV_per_atom": 18, "magnetic_order": "none"}, "notes_on_the_results": {"notes": ["By Löwdin's projections, Ga1's p orbital along the axis of Vzz holds 0.70 electrons, and the two across it 0.75 each on average; Ga2's p orbital along the axis of Vzz holds 0.59 electrons, and the two across it 0.68 each on average. These counts move charge from anions to cations, so they compare only between sites with like neighbours, and to about 0.03 electron. In our tests an imbalance of under 0.2 electron followed the gradient poorly.", "At Ba and Sn, a coarser mesh of k-points may change the gradient by up to a quarter, or by 0.04 × 10²¹ V/m² where it is small.", "Where the asymmetry is near 1, Vzz's sign and axis say little."]}, "run_times": {"this_property": ["r²SCAN single point with electric field gradients, 2 runs (5 atoms): 32 s (1,600 k-points) and 41 s (3,200 k-points) on 4 vCPUs (AMD EPYC).", "r²SCAN single point (5 atoms, 800 k-points): 19 s on 4 vCPUs (AMD EPYC).", "Together these used 6.1 vCPU-minutes."]}}